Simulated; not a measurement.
{"title": "H₂O breaking the last Ge–Si back bond of (*Si)GeI₃, on Si(111), with one H on each top Si atom", "sort": "cleavage of the last back bond", "process": "chemical etching, by neutral molecules or atoms in a vacuum, with no ions, light or solvent", "equation": "(*Si)GeI₃ + H₂O(g) → *SiH + GeI₃(OH)(g)", "notation": "A star marks an atom that is bound to the rest of the solid, a dot a dangling bond, and (g) one molecule or atom in the gas.", "surface": "Si(111), with one H on each top Si atom. In place of one H, a further Ge atom with I, I and I was bound to the surface.", "molecules": ["H₂O, water"], "series": [{"series": "A molecule breaks one of a surface atom's bonds (the proton's relay: none; the surface: Si(111), with one H on each top Si atom; the site: 1; the bond: to *Si (a back bond); the atom's end groups: I₃; the atom's bonds to the solid: 1; the added atom: Ge)", "what_changes": "the etchant", "here": "H₂O"}, {"series": "A molecule breaks one of a surface atom's bonds (the etchant: H₂O; the proton's relay: none; the surface: Si(111), with one H on each top Si atom; the site: 1; the bond: to *Si (a back bond); the atom's bonds to the solid: 1; the added atom: Ge)", "what_changes": "the atom's end groups", "here": "I₃"}], "method": {"slab": "The slab was cut from the bulk crystal, with 3 bilayers and an H-capped back. The lowest bilayer and its H are held. For this record DFT relaxed all but the 27 held atoms of the slab's 75 (GeSi₅₄H₁₇I₃), in a periodic cell of 11.53 by 11.53 Å at 120° (1.15 nm²) that is 27.5 Å high. The cell's sides and the held atoms' places were set beforehand, with our DFT code, another plane-wave PAW code.", "dft": "Plane-wave PAW DFT in VASP 6.6.1, with a cutoff of 500 eV, a 2×2 mesh of k-points shifted from Γ by 0.5 and 0.5 of a step, Gaussian smearing of 0.01 eV and a dipole correction. Each gas is one molecule in a box, at the same cutoff. The PAW datasets are VASP's Ge_d, H_GW, I, O_GW_new and Si, whose projectors are applied in real space on slabs. Structures were converged on r²SCAN+rVV10's own forces, to 0.03 eV/Å unless a doubt says otherwise, by our optimiser, in which a learned potential only chooses the next point. Each energy is then a single point from a fresh start, with its total moment held at a whole number. Where a closed shell on a slab had orbitals that polarise easily, or a narrow gap, a start with opposed moments was tried too, and a triplet if that won, if the gap was narrow or, in r²SCAN+rVV10, if one atom had filled and empty levels close together. A molecule with a small gap was tried at other total moments. Other methods began from r²SCAN+rVV10's moments, and on a slab kept an open shell's total. The lowest state is given, and that search can miss a lower one. The values in HSE06-D3(BJ), rev-vdW-DF2 and RPBE are such single points on r²SCAN+rVV10's structures, and not those methods' own minima or saddles. RPBE has no dispersion term, so can put a state that dispersion binds, as it does a large adsorbed molecule, far too high. Short launches in RPBE start each run, seed its spins, and print the charges of r²SCAN+rVV10's orbitals, which they then hold still. Their energies and forces, of which VASP can warn, aren't used. HSE06's exact exchange is on VASP's coarser grid (PRECFOCK = Fast), which by an estimate puts about 1% of such cases off by 0.02 to 0.05 eV, or over 10% of a small value.", "search": "Paths were searched with the potential PET-MAD (PET-MAD-S 1.6, learned from r²SCAN without spin), with D3(BJ) added. From 1 choice of reacting atoms it relaxed 111 poses with the bonds half made, tried to climb from 16 of them to saddles, and drove the bonds from 10 other starts, and found 9 paths, repeats included. 4 of the lowest paths were then tried in DFT. The record gives one that runs downhill from the gas if there is one, and otherwise the lowest, preferring those without side reactions. Each saddle has a negative curvature in DFT, and was followed down on both sides. A lower path, or another reaction altogether, may exist. Any barrier between the gas and the path's start wasn't searched for in DFT. Beside those counts, a second search from 39 new starts, with another learned potential, offered DFT two further paths. The path that is given came from it. The lowest product was also sought by a second search, from new starts.", "clusters": "A value “on a cluster” is the slab's in HSE06-D3(BJ), plus the named method's less HSE06-D3(BJ)'s on H11GeI3OSi4, which is cut from each structure around the reacting atoms, with H on its 9 cut bonds. A gas is its own cluster. Those runs are PySCF's, all-electron and scalar-relativistic (X2C), with density fitting and no counterpoise correction. The functionals are in x2c-TZVPPall with added diffuse functions, and the VV10 and rVV10 terms are evaluated on densities that were converged without them. Whatever the cluster leaves out, such as most of a molecule's binding by dispersion, stays the hybrid's. As a test of the cut, the change from r²SCAN+rVV10 to HSE06-D3(BJ) in the reaction energy differs by 0.29 eV between cluster and slab, or 63% of that value. In six steps of deposition, ωB97M-V's values on a cluster lay a mean 0.07 eV (6%) from its values on the whole slab in our DFT code, mostly binding more, and 0.19 eV (25%) for one adsorption.", "zero_point_terms": "They are harmonic, from the vibrations of 11 atoms at and around the reacting bonds, with all the others held. DFT's are from central differences of 0.03 Å, which soften the turning of an X–H, so that a free H₂'s or HF's reads up to about 200i cm⁻¹. "}, "known_errors": ["Where 17 saddles from the same search were set against experiments, mostly for small molecules on silicon and metals, r²SCAN+rVV10's energy from the gas was off by 0.38 eV on average (70% of their mean size), and too low in 16. Against seven measured activation energies of eliminations from silanes, halodisilanes and germanes in the gas, r²SCAN+rVV10 with zero-point terms was off by 0.18 eV on average (8%), and missed our mark on the changes between like reactions (0.28 eV off, or about 100% of their mean size). On those molecules ωB97M-V (7%) and CCSD(T) (5%) met our marks. The highest step of one atom's removal didn't predict the measured activation energies of eight whole etches of Si and SiO₂, and missed our mark. Three of those, all by halogens or their atoms, had a stage for which no path to a stable product was found, and the other five were off by 0.8 eV on average (about 80%). These checks, and any counts of repeated searches, are from calculations in our DFT code, another code. The quickest 26 of 28 steps that were searched afresh in both codes had the same sort of outcome, though in one a search found only a part of the path. Their r²SCAN+rVV10 barriers and other energies differed by a mean 0.018 eV (under 2%), and by at most 0.05 eV but for two reaction energies (0.13 and 0.28 eV), whose searches probably found different products. The other 2 weren't compared.", "In a random 44 steps with a whole barrier, a harder search from another seed moved that by a mean 0.04 eV (3%), and lowered no highest saddle by over 0.05 eV, but in two it found only a barrier 0.3 or 0.5 eV (5 or 48%) higher. Of eight with a partial or stray path, it lowered one by 1.05 eV (75% of those barriers' mean). Of 11 with no barrier, it gave a saddle in one. ", "Energies are electronic ones, extrapolated to no smearing, with no zero-point, thermal or entropy terms and no spin–orbit coupling. They hold for this slab and coverage, and the slab's size wasn't varied for this case."], "doubts": ["Some of these results are doubtful; see the notes after them."], "reacting_bonds": {"mechanism_searched": "The reacting Ge atom gains OH, and the Si atom from which it parts gains H.", "site_and_mechanism": "directly", "bonds_to_form": ["Ge72–O76", "Si46–H77"], "bonds_to_break": ["O76–H77", "Ge72–Si46"]}, "outcome": "One saddle was found on the path.", "values": [{"quantity": "barrier", "definition": "The energy of the saddle less that of the adsorbed complex. The path itself starts 0.03 eV above the latter, and no barrier between those two was calculated.", "eV": {"r²SCAN+rVV10": 2.23, "HSE06-D3(BJ)": 2.5, "rev-vdW-DF2": 2.08, "RPBE": 1.76, "ωB97M-V on a cluster": null}, "agreement": "The slab's 3 methods with dispersion span 0.42 eV, or 19% of r²SCAN+rVV10's value.", "zero_point_term_to_add_eV": {"r²SCAN+rVV10": -0.04}}, {"quantity": "saddle's energy from the gas", "definition": "The energy of the saddle less that of the reactants apart. It's negative where the saddle lies below the gas's level.", "eV": {"r²SCAN+rVV10": 1.96, "HSE06-D3(BJ)": 2.26, "rev-vdW-DF2": 1.84, "RPBE": 1.8, "ωB97M-V on a cluster": null}, "agreement": "The slab's 3 methods with dispersion agree on the sign, and span 0.42 eV, or 21% of r²SCAN+rVV10's value. RPBE, without dispersion, has the same sign as r²SCAN+rVV10.", "zero_point_term_to_add_eV": {"r²SCAN+rVV10": 0.0}}, {"quantity": "reverse barrier", "definition": "The energy of the saddle less that of the path's end.", "eV": {"r²SCAN+rVV10": 1.87, "HSE06-D3(BJ)": 1.84, "rev-vdW-DF2": 1.61, "RPBE": 1.82, "ωB97M-V on a cluster": null}, "agreement": "The slab's 3 methods with dispersion span 0.26 eV, or 14% of r²SCAN+rVV10's value.", "zero_point_term_to_add_eV": {"r²SCAN+rVV10": 0.02}}, {"quantity": "largest rise", "definition": "Each method's own largest rise from one state to a later one, between the reactants and the products, among the states that it calculated. In r²SCAN+rVV10 it's from the adsorbed complex to the saddle.", "eV": {"r²SCAN+rVV10": 2.23, "HSE06-D3(BJ)": 2.5, "rev-vdW-DF2": 2.08, "RPBE": 1.8, "ωB97M-V on a cluster": null}, "agreement": "The slab's 3 methods with dispersion span 0.42 eV, or 19% of r²SCAN+rVV10's value.", "zero_point_term_to_add_eV": {"r²SCAN+rVV10": -0.04}}, {"quantity": "adsorption energy", "definition": "The energy of the adsorbed complex less that of the reactants apart. It's negative where the gas binds, before it reacts. Only places near the reacting sites were searched.", "eV": {"r²SCAN+rVV10": -0.27, "HSE06-D3(BJ)": -0.24, "rev-vdW-DF2": -0.24, "RPBE": 0.03, "ωB97M-V on a cluster": -0.22}, "agreement": "The slab's 3 methods with dispersion agree on the sign, and span 0.03 eV, or 11% of r²SCAN+rVV10's value.", "zero_point_term_to_add_eV": {"r²SCAN+rVV10": 0.04}}, {"quantity": "reaction energy", "definition": "The energy of the products apart less that of the reactants apart. It's negative where the step releases energy. The surface after was relaxed from this path's end, and may not be in its lowest form.", "eV": {"r²SCAN+rVV10": 0.46, "HSE06-D3(BJ)": 1.01, "rev-vdW-DF2": 0.64, "RPBE": -0.24, "ωB97M-V on a cluster": 0.76}, "agreement": "The slab's 3 methods with dispersion agree on the sign, and span 0.55 eV, or 120% of r²SCAN+rVV10's value. RPBE, without dispersion, has the opposite sign to r²SCAN+rVV10.", "zero_point_term_to_add_eV": {"r²SCAN+rVV10": -0.02}}, {"quantity": "reaction energy before anything leaves", "definition": "The energy of the path's end less that of the reactants apart.", "eV": {"r²SCAN+rVV10": 0.09, "HSE06-D3(BJ)": 0.42, "rev-vdW-DF2": 0.23, "RPBE": -0.03, "ωB97M-V on a cluster": 0.22}, "agreement": "The slab's 3 methods with dispersion agree on the sign, and span 0.33 eV.", "zero_point_term_to_add_eV": {"r²SCAN+rVV10": -0.02}}, {"quantity": "desorption energy of what leaves", "definition": "The energy of the products apart less that of the path's end. It includes the surface's relaxation afterwards, and no barrier to it was searched for.", "eV": {"r²SCAN+rVV10": 0.37, "HSE06-D3(BJ)": 0.59, "rev-vdW-DF2": 0.41, "RPBE": -0.21, "ωB97M-V on a cluster": 0.54}, "agreement": "The slab's 3 methods with dispersion agree on the sign, and span 0.22 eV, or 59% of r²SCAN+rVV10's value. RPBE, without dispersion, has the opposite sign to r²SCAN+rVV10.", "zero_point_term_to_add_eV": {"r²SCAN+rVV10": 0.0}}], "rate_constants": {"about": "log₁₀ of rates in s⁻¹ over one saddle at one site, by harmonic transition-state theory. Each takes its method's energies, and r²SCAN+rVV10's quantum vibrations of the atoms that the zero-point terms cover, with those under 50 cm⁻¹ raised to that. The spread is that of the methods with dispersion. It isn't the whole error, since tunnelling, other paths, anharmonic motion and the other atoms' entropy are left out. None is given where a barrier is too low for the theory, or from a molecule that the method binds by under 3kT. They haven't been checked against measurements, and aren't rates of growth or etching.", "tables": [{"of": "From the gas over the saddle. It's for a free site and an ideal gas at 1 Torr, and holds while adsorbed molecules mostly desorb again. None is given where they would mostly fill the site.", "rates": [{"celsius": 25, "log10_per_second": {"r²SCAN+rVV10": -30.4, "HSE06-D3(BJ)": -35.3, "rev-vdW-DF2": -28.3, "RPBE": -27.6}, "spread_in_decades": 7.0}, {"celsius": 250, "log10_per_second": {"r²SCAN+rVV10": -16.2, "HSE06-D3(BJ)": -19.0, "rev-vdW-DF2": -15.0, "RPBE": -14.6}, "spread_in_decades": 4.0}, {"celsius": 600, "log10_per_second": {"r²SCAN+rVV10": -8.5, "HSE06-D3(BJ)": -10.2, "rev-vdW-DF2": -7.8, "RPBE": -7.5}, "spread_in_decades": 2.4}]}, {"of": "From the adsorbed complex over the saddle. The molecule can desorb instead, so this doesn't rank gases by how readily they react.", "rates": [{"celsius": 25, "log10_per_second": {"r²SCAN+rVV10": -25.7, "HSE06-D3(BJ)": -30.2, "rev-vdW-DF2": -23.2, "RPBE": null}, "spread_in_decades": 7.0}, {"celsius": 250, "log10_per_second": {"r²SCAN+rVV10": -10.0, "HSE06-D3(BJ)": -12.6, "rev-vdW-DF2": -8.6, "RPBE": null}, "spread_in_decades": 4.0}, {"celsius": 600, "log10_per_second": {"r²SCAN+rVV10": -1.7, "HSE06-D3(BJ)": null, "rev-vdW-DF2": null, "RPBE": null}}]}, {"of": "Backwards from the path's end over the saddle. The molecule can desorb instead, so this doesn't rank gases by how readily they react.", "rates": [{"celsius": 25, "log10_per_second": {"r²SCAN+rVV10": -19.5, "HSE06-D3(BJ)": -18.9, "rev-vdW-DF2": -15.1, "RPBE": null}, "spread_in_decades": 4.4}, {"celsius": 250, "log10_per_second": {"r²SCAN+rVV10": -5.7, "HSE06-D3(BJ)": -5.4, "rev-vdW-DF2": -3.2, "RPBE": null}, "spread_in_decades": 2.5}, {"celsius": 600, "log10_per_second": {"r²SCAN+rVV10": 1.6, "HSE06-D3(BJ)": 1.8, "rev-vdW-DF2": 3.1, "RPBE": null}, "spread_in_decades": 1.5}]}]}, "notes": ["A separate search over sites and conformers found no product of this equation alone that lies more than 0.05 eV below this path's.", "ωB97M-V on a cluster gave no energy for the saddle. A closed shell or a doublet on the cluster can't stand for the slab's spin.", "HSE06-D3(BJ)'s values, and any that build on them, are less sure for the saddle, where r²SCAN+rVV10's gap is under 0.3 eV, since exact exchange on so few k-points can open a false gap."], "states": {"about": "All of these are r²SCAN+rVV10's, unless a key names another method. An atom's number is its place in the cell, and a bonded neighbour is any atom within about 1.3 times the sum of the covalent radii, which at a saddle can be a mere contact. Energies count from the surface before the step, with any arriving gas far away. An imaginary wavenumber is from DFT's curvature along a direction that the optimiser's model gave, so its size is roughly a lower limit. Stiff vibrations are the harmonic ones above 1300 cm⁻¹, of the atoms around the reacting bonds alone. An atom's moment is that within its Voronoi cell. A slab's gap and edges are those of the whole thin slab at its k-points, surface states and underside included, so they aren't the material's own. Those points omit Γ, so they can overstate even the slab's gap, and serve only to compare states. Where a molecule has no bound empty level, its LUMO is a state of its box. The dipole is the whole cell's, and is positive where its positive end is on top. Bader's charges are left out where their basins were doubtful, and on a slab with covalent bonds between like atoms, where their signs can mislead. Hirshfeld's are on another scale, and are usually several times smaller. ", "in_order": [{"state": "the surface before the step", "is": "a minimum", "lengths_Å": {"Ge72–Si46": 2.45}, "bonded_neighbours_Å": {"Si46": "Si43 2.36, Si37 2.36, Si45 2.36, Ge72 2.45", "Ge72": "Si46 2.45, I74 2.55, I73 2.55, I75 2.55"}, "hirshfeld_charges_e": {"Si46": 0.02, "Ge72": 0.17}, "gap_eV": {"r²SCAN+rVV10": 1.41, "HSE06-D3(BJ)": 1.84}, "band_edges_from_the_vacuum_eV": {"r²SCAN+rVV10": {"highest_filled": -5.56, "lowest_empty": -4.14}, "HSE06-D3(BJ)": {"highest_filled": -5.81, "lowest_empty": -3.97}}, "dipole_e_Å": -0.32}, {"state": "the arriving gas", "is": "a molecule of H₂O", "lengths_Å": {"O76–H77": 0.96}, "stiff_vibrations_per_cm": [1629, 3778, 3882], "bonded_neighbours_Å": {"O76": "H77 0.96, H78 0.96", "H77": "O76 0.96"}, "hirshfeld_charges_e": {"O76": -0.31, "H77": 0.15}, "homo_lumo_gap_eV": {"r²SCAN+rVV10": 7.19, "HSE06-D3(BJ)": 7.95}}, {"state": "the adsorbed complex", "is": "a minimum off the path, the lowest that was found with the gas whole, which may lie at another site", "energy_eV": -0.27, "lengths_Å": {"O76–H77": 0.97, "H77–I73": 2.94, "H78–I74": 3.02}, "stiff_vibrations_per_cm": [1631, 3719, 3803], "bonded_neighbours_Å": {"I73": "Ge72 2.56", "I74": "Ge72 2.56", "O76": "H78 0.96, H77 0.97", "H77": "O76 0.97", "H78": "O76 0.96"}, "hirshfeld_charges_e": {"I73": -0.02, "I74": -0.02, "O76": -0.29, "H77": 0.11, "H78": 0.12}, "gap_eV": {"r²SCAN+rVV10": 1.38, "HSE06-D3(BJ)": 1.82}, "dipole_e_Å": -0.25}, {"state": "the path's start", "is": "a minimum", "energy_eV": -0.23, "lengths_Å": {"Ge72–O76": 4.47, "Si46–H77": 5.67, "O76–H77": 0.96, "Ge72–Si46": 2.48}}, {"state": "the saddle", "is": "a saddle", "energy_eV": 1.96, "lengths_Å": {"Ge72–O76": 2.03, "Si46–H77": 2.11, "O76–H77": 1.03, "Ge72–Si46": 3.79}, "angles_deg": {"H77–O76–Ge72": 99, "Si46–Ge72–O76": 56, "O76–H77–Si46": 169, "Ge72–Si46–H77": 36}, "stiff_vibrations_per_cm": [1419, 2435, 3552], "bonded_neighbours_Å": {"Si46": "Si37 2.34, Si45 2.35, Si43 2.35", "Ge72": "O76 2.03, I74 2.54, I75 2.55, I73 2.55", "O76": "H78 0.98, H77 1.03, Ge72 2.03", "H77": "O76 1.03"}, "hirshfeld_charges_e": {"Si46": -0.05, "Ge72": 0.28, "O76": -0.17, "H77": 0.08}, "moments_muB": {"cell": 0.0, "Si46": -0.17, "I75": 0.11}, "gap_eV": {"r²SCAN+rVV10": 0.29, "HSE06-D3(BJ)": 0.63}, "dipole_e_Å": -0.01}, {"state": "the path's end", "is": "a minimum", "energy_eV": 0.09, "lengths_Å": {"Ge72–O76": 1.77, "Si46–H77": 1.49, "O76–H77": 2.7, "Ge72–Si46": 4.97}, "stiff_vibrations_per_cm": [2188, 3754], "bonded_neighbours_Å": {"Si46": "H77 1.49, Si45 2.34, Si43 2.35, Si37 2.35", "Ge72": "O76 1.77, I75 2.49, I74 2.51, I73 2.51", "O76": "H78 0.97, Ge72 1.77", "H77": "Si46 1.49"}, "hirshfeld_charges_e": {"Si46": 0.06, "Ge72": 0.31, "O76": -0.29, "H77": -0.07}, "gap_eV": {"r²SCAN+rVV10": 1.24, "HSE06-D3(BJ)": 1.76}, "dipole_e_Å": 0.03}, {"state": "the surface after the step", "is": "a minimum", "lengths_Å": {"Si46–H77": 1.5}, "stiff_vibrations_per_cm": [2146], "bonded_neighbours_Å": {"Si46": "H77 1.50, Si37 2.35, Si45 2.35, Si43 2.35", "H77": "Si46 1.50"}, "hirshfeld_charges_e": {"Si46": 0.06, "H77": -0.07}, "gap_eV": {"r²SCAN+rVV10": 1.43, "HSE06-D3(BJ)": 1.85}, "band_edges_from_the_vacuum_eV": {"r²SCAN+rVV10": {"highest_filled": -5.05, "lowest_empty": -3.62}, "HSE06-D3(BJ)": {"highest_filled": -5.27, "lowest_empty": -3.42}}, "dipole_e_Å": 0.0}, {"state": "the leaving gas", "is": "a molecule of GeHOI₃", "lengths_Å": {"Ge72–O76": 1.77}, "stiff_vibrations_per_cm": [3765], "bonded_neighbours_Å": {"Ge72": "O76 1.77, I73 2.49, I75 2.51, I74 2.51", "O76": "H78 0.97, Ge72 1.77"}, "hirshfeld_charges_e": {"Ge72": 0.3, "O76": -0.3}, "homo_lumo_gap_eV": {"r²SCAN+rVV10": 3.21, "HSE06-D3(BJ)": 3.95}}]}, "structures": {"about": "Positions in Å of the reacting groups and the atoms that hold them, with the vacuum along +z. The minima and saddles are r²SCAN+rVV10's. The slab is periodic in its plane, so two bonded atoms may be printed a cell apart.", "the path's start": "Si37 5.79 5.55 13.83; Si43 1.91 5.56 13.82; Si45 3.85 2.20 13.82; Si46 3.84 4.43 14.56; Ge72 3.85 4.45 17.03; I73 5.87 5.56 18.12; I74 1.88 5.64 18.13; I75 3.81 2.13 18.14; O76 0.07 2.14 17.61; H77 -0.29 2.88 18.11; H78 0.99 2.10 17.88", "the saddle": "Si37 5.75 5.54 13.82; Si43 1.96 5.54 13.77; Si45 3.85 2.25 13.77; Si46 3.85 4.44 14.64; Ge72 3.71 4.52 18.42; I73 3.91 7.06 18.40; I74 2.40 4.00 20.54; I75 5.87 3.18 18.54; O76 2.31 3.64 17.24; H77 2.70 3.90 16.32; H78 1.38 3.93 17.30", "the path's end": "Si37 5.77 5.54 13.77; Si43 1.93 5.54 13.77; Si45 3.84 2.21 13.76; Si46 3.84 4.42 14.53; Ge72 3.67 6.48 19.05; I73 3.87 8.94 18.57; I74 2.90 6.11 21.41; I75 5.80 5.27 18.57; O76 2.51 5.77 17.93; H77 3.84 4.40 16.01; H78 1.71 6.31 17.85"}, "notes_on_the_results": {"doubts": ["Another proposed path, which might be lower, came to nothing in DFT. It reacted in another way first.", "The single point of the saddle has a force of 0.14 eV/Å, where the run that made its structure had 0.03. That run had no spin, and the single point has moments."]}, "run_times": ["relaxations with the learned potential PET-MAD and D3(BJ) (75 atoms): 35 s on 8 vCPUs (AMD EPYC).", "search for the step's paths with the learned potential PET-MAD and D3(BJ) (78 atoms): 2,550 s on 16 vCPUs (AMD EPYC).", "starts for a second search with the learned potential PET-MAD and D3(BJ) (78 atoms): 149 s on 8 vCPUs (AMD EPYC).", "searches for saddles and their ends with a learned potential, and not DFT (78 atoms): 111 s on one shared H100.", "single points on a second search's paths with the learned potential PET-MAD and D3(BJ) (78 atoms): 115 s on 4 vCPUs (AMD EPYC).", "search for the lowest product with the learned potential PET-MAD and D3(BJ) (78 atoms): 106 s on 16 vCPUs (AMD EPYC).", "first guesses at the step's saddles with the learned potential PET-MAD and D3(BJ) (78 atoms): 160 s on 16 vCPUs (AMD EPYC).", "relaxations with a learned potential, and not DFT (72 atoms): 13 s on one shared H100.", "checks of the proposed structures with the learned potential PET-MAD and D3(BJ) (78 atoms): 29 s on 8 vCPUs (AMD EPYC).", "single points of a molecule or a capped cluster in HSE06-D3(BJ), ωB97M-V, r²SCAN+rVV10, in a triple-zeta basis, in PySCF, 3 runs (17 to 20 atoms): 184 to 250 s each on 16 vCPUs (AMD EPYC, Intel Xeon).", "single points of a molecule or a capped cluster in HSE06-D3(BJ), ωB97M-V, r²SCAN+rVV10, in a triple-zeta basis, in PySCF, 3 runs (3 to 14 atoms): 12 to 67 s each on 8 vCPUs (AMD EPYC, Intel Xeon)."]}